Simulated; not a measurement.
{"formula": "Ag3AsS4", "space_group": "Pmn2_1", "property": "point defect", "of": {"defect": "S vacancy", "site": ["S", "2a", 0, 0.1029, 0.6101]}, "method": {"name": "HSE06 supercell at one k-point, with the atoms held where r²SCAN left them after a search in PBEsol, and corrected for its size", "program": "VASP 6.6.1, with our DFT code for the band gap and the permittivities, and pydefect 0.10.1 for the correction", "known_error": "Seven anion vacancies' levels were 0.5 eV from measured ones on average."}, "notes": ["VASP then ran HSE06 on one of the defect's structures and on the perfect cell, with the atoms held. Those are the states that were stable in r²SCAN or might become so, and the hybrid hasn't tested any other charge. The valence-band top is the perfect cell's highest level, moved by r²SCAN's step from its k-point to the true top, and the gap of 1.6 eV is HSE06's by our DFT code.", "Only the nearest neighbours are listed, so longer bonds may be left out.", "The remaining notes are on the crystal's structure and ground state.", "r²SCAN puts Cu's and Ag's filled d levels too high, so such a compound's gap is typically 0.6 to 1.1 eV too narrow, and can close."], "caution": "Some of these results are doubtful; see the notes after them.", "values": {"host_band_gap_eV": 1.56, "stable_charges": [0], "further_charges_may_be_stable": true, "transition_levels": []}, "structure": {"cell": {"a": 7.817, "b": 6.987, "c": 6.615}, "sites": [["Ag", "2a", 0, 0.1495, 0], ["Ag", "4b", 0.2327, 0.3096, 0.46], ["As", "2a", 0, 0.8143, 0.4792], ["S", "2a", 0, 0.1029, 0.6101], ["S", "2a", 0, 0.8132, 0.1485], ["S", "4b", 0.2294, 0.6592, 0.5839]], "relaxed_in": "r²SCAN", "starting_structure": "a measured one from the Crystallography Open Database"}, "ground_state": {"method": "r²SCAN", "program": "our DFT code", "energy_above_hull_meV_per_atom": 0, "magnetic_order": "none"}, "notes_on_the_results": {"notes": ["Charges from +2 to 0 were calculated, in a supercell of 48 atoms whose images lie 9.6 Å apart. There, at one mean-value k-point, away from Γ, VASP relaxed eight defect structures with PBEsol, and then, with r²SCAN, the best at each charge that the defect held. A relaxation stops, often at its first step in the second functional, once it is predicted to gain under 4 meV more in the first or 8 meV in the second, and that gain is counted. One that runs out of steps may have up to 50 meV left. The size correction (after Kumagai and Oba) uses a static permittivity of 9.7 to 10.3 by axis. Of three sites it is on the one that is lowest at a charge of +2, by 0.22 and 0.24 eV in PBEsol. Its other charges were started only there, and on another site its levels may differ.", "The defect is neutral at every Fermi level, with no level found in the gap. No positive state was found to be stable in the gap. No negative state was found to be stable in the gap.", "Counting from the valence-band top, the study from r²SCAN's energies, in the same gap, has no level in the gap.", "At a charge of 0, one Ag atom nearby moves 1.0 Å away from the site, and then has 3 S at 2.47 Å, while 2 other Ag atoms move 0.5 to 0.8 Å away from the site.", "No run was made at a negative charge, since the search stops where PBEsol shows no level of the defect's own for more electrons, so such a state isn't ruled out."]}, "run_times": {"this_property": ["Our DFT code, r²SCAN single point (16 atoms, 36 k-points): 10 s on 4 vCPUs (AMD EPYC).", "Our DFT code, HSE06 single point with band energies (16 atoms, 54 k-points, bands at 2 k-points): 3.8 min on 16 vCPUs (AMD EPYC).", "Our DFT code, r²SCAN single point with band energies (16 atoms, 54 k-points, bands at 4 k-points): 17 s on 4 vCPUs (AMD EPYC).", "Our DFT code, r²SCAN DFPT Γ-point phonons, permittivity and Born charges with their ground state (16 atoms, 72 k-points, 294-point k-mesh for the density and further k-points of its own for the field's response): 5.4 min on 16 vCPUs (AMD EPYC).", "pydefect, finite-size charge corrections, 5 runs: 2 to 3 s each on 4 vCPUs (AMD EPYC), summing to 12 s.", "Its runs, timed or not, include those on the perfect crystal, and the semilocal search for the defect's structures."]}}